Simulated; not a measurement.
{"formula": "AgZrF6", "space_group": "P-1", "property": "orbital make-up of the electronic states", "method": {"name": "r²SCAN, with Löwdin's projections of the states", "program": "our DFT code", "known_error": "In our tests on 61 crystals, our DFT code and VASP agreed within 0.05 eV on a centre and 1 point on a share nine times in ten, but another choice of orbitals often changes a share by 10 to 60% of itself, and typically moves a centre by 0.1 eV, or by 0.3 for an early metal's d and 0.7 for a metal's p."}, "notes": ["Our DFT code projects the states on free atoms' orbitals, made orthogonal by Löwdin's method, and our own script averages over energy, so counts and shares are approximate.", "A shell's centre is the mean energy of the middle 80% of its filled states, over all its element's atoms, and its marks are the means around their 10% and 90% points. Its count includes its share of the bonds, so a formally empty shell has one too.", "What a shell has below the lowest energy that is counted, as in the 2s bands of N, O and F, is left out, so its count can be short.", "Energies are from the valence-band top, and states are counted down to −12 eV. A shell may have gaps between its marks, so its centre is a mean and needn't be a level. Weight in a distant band can pull a mark far out, and the centre too.", "The shares of the highest filled and the lowest empty state are means over any states that are degenerate with them. Those within 0.3 eV can differ, since a flatter band nearby can outweigh that state.", "The rest of the states lies in shells that aren't named, such as most elements' outer s, or in no orbital, as between the atoms. Most metals' empty p shells aren't projected on, so their neighbours' counts and shares take in part of that weight.", "The remaining notes are on the crystal's structure and ground state.", "r²SCAN can choose the wrong magnetic order, or give one to a crystal that really has none."], "caution": "The crystal's structure or ground state is in some doubt; see the notes after the results.", "values": {"filled_shells": {"Ag 4d": {"electrons_per_atom": 9.2, "centre_eV": -2.17, "lower_mark_eV": -4.7, "upper_mark_eV": -0.4}, "Zr 4d": {"electrons_per_atom": 1.5, "centre_eV": -3.82, "lower_mark_eV": -5.2, "upper_mark_eV": -2.1}, "F 2p": {"electrons_per_atom": 5.6, "centre_eV": -2.94, "lower_mark_eV": -4.6, "upper_mark_eV": -1.5}}, "shares_within_0.3_eV_of_the_valence_band_top_percent": {"Ag 4d": 61, "F 2p": 35, "Zr 4d": 1, "the rest": 3}, "shares_within_0.3_eV_of_the_conduction_band_bottom_percent": {"Ag 4d": 64, "F 2p": 30, "Zr 4d": 2, "the rest": 3}, "shares_of_the_highest_filled_state_percent": {"Ag 4d": 60, "F 2p": 37, "the rest": 3}, "shares_of_the_lowest_empty_state_percent": {"Ag 4d": 65, "F 2p": 29, "Zr 4d": 3, "the rest": 3}}, "structure": {"cell": {"a": 5.294, "b": 5.248, "c": 5.757, "alpha": 64.97, "beta": 88.95, "gamma": 61.38}, "sites": [["Ag", "1a", 0, 0, 0], ["Zr", "1f", 0.5, 0, 0.5], ["F", "2i", 0.139, 0.1198, 0.2611], ["F", "2i", 0.2415, 0.1522, 0.7366], ["F", "2i", 0.4237, 0.4489, 0.2774]], "relaxed_in": "r²SCAN", "starting_structure": "a calculated one from the Alexandria database"}, "ground_state": {"method": "r²SCAN", "program": "our DFT code", "energy_above_hull_meV_per_atom": 70, "magnetic_order": "antiferromagnetic"}, "notes_on_the_results": {"notes": ["The remaining notes are on the crystal's structure and ground state.", "Learned potentials relaxed some other structures of this formula and put them higher, and DFT didn't calculate them, so one may still be lower.", "Without a U, the gap in r²SCAN of a compound with moments on an open d shell can be several times too narrow."]}, "run_times": {"this_property": ["Our DFT code, r²SCAN single point with density of states (16 atoms, 75 k-points, 924-point k-mesh for the density of states, spin-polarised): 52 s on 16 vCPUs (AMD EPYC)."]}}